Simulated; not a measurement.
{"material": "amorphous SiO₂/largely crystalline HfO₂ with an oxide layer of 75% Sr and 25% La", "family": "dipole layers between amorphous silica and largely crystalline hafnia", "design": {"dopant": "La", "codopant": "Sr", "share": 75}, "added_cations_1e14_per_cm2": {"La": 1.81, "Sr": 5.44}, "method": "Learned potentials made this structure. NEP89 quenched the two films, and PET-MAD relaxed them, and then, with every mass set to 25 u, melted the middle of the stack at 5000 K, held it at 3200 K for 4.5 ps, cooled it to 1400 K in 9 ps and then to 100 K, and relaxed it. r²SCAN at 500 eV (PAW, Γ point, dipole correction) then relaxed it for up to 12 steps, towards 0.12 eV/Å. Atoms tagged 0 stayed where the potentials put them, and those tagged 2 moved as one body. The undoped stacks' and crystalline oxides' values were calculated beforehand in the DFT code, with the same PAW files. A threshold shift is the vacuum step of a blank, which is the same stack with a layer of HfO₂, less this stack's.", "check_against_measurements": "This method missed its check: for six elements, differences between mean shifts were 0.32 V off, where 0.25 was allowed and predicting no change gives 0.44. That supports a large change's direction, and not its size. The other quantities are unchecked. Measured with Sr alone, in other stacks: the most negative of five caps of unknown dose (Kirsch et al., Applied Physics Letters, 2008), whose shifts were 0.25 to 0.6 V in size (Sivasubramani et al., VLSI Symposium 2007).", "limits": "There is no silicon channel, gate metal or fixed charge, and the layer was put at the interface by hand. The potentials have no explicit long-range electrostatics. PET-MAD's energies favour large dipoles more than r²SCAN's do, so it probably exaggerates differences between layers. The slab's free faces can set its gap. The melt's height is fixed by an assumed volume for each oxide, which the added thickness mostly repeats.", "note": "This is one small glass. Its step scatters from glass to glass by 0.6 to 1.2 V, depending on the layer, so only the mean of many is a prediction. A state's shares are as the DFT code divides it among the atoms, and another division would give other shares.", "zero_of_the_shifts": "The blank only adds HfO₂ to HfO₂, which should shift nothing, yet its vacuum step lies 0.26 ± 0.05 V from that of the stack with no layer, for an unknown cause. So the zero of these shifts is unsure by about that much, and those from the blank were mostly more negative than the measured ones.", "threshold_shift_of_all_cells_V": {"mean": -1.017, "standard_error": 0.077, "cells": 128, "mean_from_the_stack_with_no_layer": -0.752}, "r2SCAN": {"vacuum_step_hafnia_less_silica_eV": -0.852, "slab_gap_eV": 3.713, "highest_filled_state_shares": {"O": 0.95, "Si": 0.01, "Hf": 0.01, "Sr": 0.02, "La": 0.0}, "lowest_empty_state_shares": {"O": 0.47, "Si": 0.02, "Hf": 0.12, "Sr": 0.37, "La": 0.02}, "threshold_shift_V": -0.576, "largest_force_left_eV_per_angstrom": 0.12, "dopants": {"La": {"effective_coordination_number": 5.95, "oxygen_bond_angstrom": 2.462, "share_of_its_oxygens_on_Si": 0.46, "share_of_its_oxygens_on_Hf": 0.77}, "Sr": {"effective_coordination_number": 4.86, "oxygen_bond_angstrom": 2.496, "share_of_its_oxygens_on_Si": 0.54, "share_of_its_oxygens_on_Hf": 0.62}}, "Si_O_Si_bridges": 42, "oxygens_on_one_Si": 13, "O_O_bonds": 0}, "structure_from_the_learned_potentials": {"cell_angstrom": [10.5, 10.5, 29.0], "elements": "O Si Si Si O O O Si O O O Si Si O Si O Si Si Si O Si O O Si O O O Si Si O O O O O Si O O Si O O Si O O O O Si O O Si O O O O Si O Si O O O Si Si O O Si O O O O O O O O O O O O O O O Hf O O O Hf O O O Hf O O Hf O Hf O O O O Hf O O O Hf O O Hf O O Hf Hf Hf O O O Hf O Hf O O O O O Hf Hf Hf Hf O O O Hf Hf O O Hf O O O Hf Hf Hf O Hf O O O Sr O O O O O O O Sr O Sr La Sr O La Sr Sr", "tags": "00111100000110111001000110100110001110100111110011010100111110001101111012212111111212121221211121122221122121122121221212122111122212221121222111111111111111111", "positions_angstrom": [[3.377, 3.662, 5.804], [4.443, 4.417, 6.788], [7.146, 6.544, 8.992], [6.038, 9.958, 11.936], [8.095, 8.667, 13.999], [9.604, 5.578, 10.893], [4.053, 10.207, 8.253], [3.452, 9.07, 7.25], [10.32, 10.194, 5.618], [0.429, 7.787, 6.901], [9.6, 4.135, 7.115], [4.201, 6.964, 16.36], [4.912, 0.429, 9.402], [0.727, 4.237, 5.16], [0.094, 9.814, 16.258], [4.085, 1.762, 9.625], [9.654, 7.113, 10.403], [1.226, 7.245, 8.249], [0.24, 4.218, 8.234], [4.568, 2.728, 13.579], [5.361, 7.169, 6.732], [0.87, 9.965, 8.072], [9.397, 2.346, 5.127], [7.934, 7.934, 12.601], [0.725, 1.156, 10.038], [4.699, 8.564, 6.346], [7.403, 0.344, 11.546], [9.644, 3.925, 5.528], [10.428, 0.563, 8.748], [2.727, 6.631, 15.817], [9.023, 0.05, 9.424], [4.219, 6.012, 6.665], [7.773, 5.666, 7.76], [6.551, 6.678, 5.74], [1.243, 2.328, 11.04], [5.525, 5.083, 12.859], [10.098, 3.656, 9.521], [0.819, 9.331, 6.572], [5.458, 10.307, 13.373], [2.749, 7.837, 8.087], [1.814, 3.294, 6.007], [8.388, 7.476, 9.45], [0.261, 4.692, 14.941], [5.15, 8.069, 15.692], [7.625, 6.376, 12.907], [4.23, 4.016, 12.665], [6.019, 4.172, 6.395], [0.948, 5.666, 8.345], [7.804, 0.958, 10.051], [8.302, 2.437, 10.307], [9.992, 1.498, 7.494], [9.389, 8.046, 11.785], [1.41, 1.772, 5.596], [3.716, 3.305, 9.735], [2.364, 9.515, 6.122], [7.235, 5.285, 6.25], [1.922, 1.688, 12.369], [2.153, 3.361, 10.185], [0.522, 7.687, 9.704], [9.203, 3.797, 10.904], [6.857, 5.271, 11.926], [4.112, 3.984, 8.312], [5.928, 7.349, 8.26], [10.37, 1.303, 5.913], [6.651, 5.774, 10.366], [10.498, 3.169, 11.816], [1.483, 3.366, 7.605], [6.484, 0.767, 9.101], [4.9, 10.087, 10.787], [7.923, 4.07, 11.96], [4.476, 3.882, 11.03], [8.346, 4.826, 5.134], [1.432, 0.243, 16.377], [3.432, 5.333, 22.056], [10.431, 0.082, 22.053], [8.622, 1.419, 20.191], [6.93, 7.86, 21.866], [5.26, 3.991, 20.04], [10.255, 1.877, 14.245], [3.423, 8.203, 19.722], [5.22, 6.732, 20.202], [5.239, 1.46, 20.082], [1.618, 3.985, 19.737], [10.432, 3.859, 23.441], [3.425, 9.62, 18.188], [8.68, 2.565, 23.813], [8.685, 6.737, 20.285], [1.681, 1.196, 22.335], [3.656, 4.335, 18.158], [5.18, 7.818, 23.821], [3.432, 3.858, 23.438], [4.92, 0.787, 16.293], [5.183, 1.195, 22.335], [1.628, 9.31, 19.897], [1.729, 6.8, 20.022], [0.027, 9.337, 17.892], [3.43, 2.606, 21.852], [8.638, 0.198, 18.472], [7.105, 1.566, 18.092], [1.685, 5.005, 23.872], [3.431, 0.08, 22.05], [8.681, 6.451, 22.353], [1.68, 2.565, 23.806], [7.006, 4.249, 18.128], [1.136, 3.252, 13.889], [8.682, 10.262, 23.869], [10.432, 5.335, 22.06], [6.903, 8.179, 19.708], [10.43, 9.115, 23.448], [1.758, 0.314, 18.459], [9.1, 0.09, 16.306], [5.181, 2.564, 23.807], [10.424, 2.61, 21.854], [8.643, 5.436, 18.754], [5.182, 5.004, 23.871], [10.485, 8.044, 19.692], [10.422, 7.862, 21.866], [8.679, 7.819, 23.828], [5.191, 9.268, 19.917], [6.93, 2.608, 21.853], [8.722, 9.211, 19.836], [8.681, 1.198, 22.338], [6.953, 2.801, 19.737], [5.184, 6.447, 22.349], [6.933, 3.857, 23.441], [1.673, 1.502, 20.209], [6.875, 9.558, 18.045], [8.662, 3.98, 20.155], [5.109, 0.291, 18.344], [3.431, 9.113, 23.444], [6.933, 5.333, 22.058], [1.682, 10.26, 23.866], [10.433, 2.871, 19.769], [5.18, 10.26, 23.867], [1.679, 7.819, 23.82], [8.683, 5.006, 23.873], [5.332, 5.446, 18.602], [3.397, 2.984, 19.757], [6.932, 9.113, 23.447], [10.13, 6.749, 18.156], [1.682, 6.448, 22.349], [6.932, 0.08, 22.053], [3.429, 7.858, 21.864], [7.054, 6.777, 18.201], [4.49, 3.232, 16.136], [5.179, 5.604, 16.388], [2.387, 2.587, 15.224], [6.639, 8.442, 11.782], [10.377, 1.458, 18.307], [0.259, 8.874, 14.965], [3.363, 1.666, 18.25], [3.92, 7.047, 18.027], [6.722, 10.004, 15.487], [2.745, 4.604, 13.049], [9.83, 10.46, 13.068], [3.433, 0.735, 14.369], [9.486, 2.643, 16.261], [10.079, 4.133, 18.045], [1.578, 5.455, 17.816], [7.112, 6.614, 15.416], [1.199, 6.684, 14.057]]}, "structure_after_r2SCAN": {"cell_angstrom": [10.5, 10.5, 29.0], "elements": "O Si Si Si O O O Si O O O Si Si O Si O Si Si Si O Si O O Si O O O Si Si O O O O O Si O O Si O O Si O O O O Si O O Si O O O O Si O Si O O O Si Si O O Si O O O O O O O O O O O O O O O Hf O O O Hf O O O Hf O O Hf O Hf O O O O Hf O O O Hf O O Hf O O Hf Hf Hf O O O Hf O Hf O O O O O Hf Hf Hf Hf O O O Hf Hf O O Hf O O O Hf Hf Hf O Hf O O O Sr O O O O O O O Sr O Sr La Sr O La Sr Sr", "tags": "00111100000110111001000110100110001110100111110011010100111110001101111012212111111212121221211121122221122121122121221212122111122212221121222111111111111111111", "positions_angstrom": [[3.377, 3.662, 5.804], [4.443, 4.417, 6.788], [7.182, 6.587, 8.972], [6.088, 10.015, 11.866], [8.315, 8.881, 13.87], [9.592, 5.607, 10.763], [4.053, 10.207, 8.253], [3.452, 9.07, 7.25], [10.32, 10.194, 5.618], [0.429, 7.787, 6.901], [9.6, 4.135, 7.115], [4.529, 7.25, 16.087], [4.914, 0.46, 9.373], [0.727, 4.237, 5.16], [0.42, 10.066, 15.996], [4.047, 1.759, 9.663], [9.673, 7.154, 10.329], [1.226, 7.245, 8.249], [0.24, 4.218, 8.234], [4.672, 2.857, 13.423], [5.361, 7.169, 6.732], [0.87, 9.965, 8.072], [9.397, 2.346, 5.127], [8.069, 8.064, 12.535], [0.749, 1.163, 10.034], [4.699, 8.564, 6.346], [7.384, 0.484, 11.491], [9.644, 3.925, 5.528], [10.428, 0.563, 8.748], [3.076, 6.907, 15.495], [9.005, 0.145, 9.438], [4.219, 6.012, 6.665], [7.773, 5.666, 7.76], [6.551, 6.678, 5.74], [1.248, 2.376, 11.011], [5.593, 5.224, 12.784], [10.147, 3.61, 9.518], [0.819, 9.331, 6.572], [5.486, 10.375, 13.282], [2.749, 7.837, 8.087], [1.814, 3.294, 6.007], [8.435, 7.547, 9.35], [0.472, 5.027, 14.78], [5.482, 8.388, 15.506], [7.738, 6.516, 12.906], [4.331, 4.158, 12.538], [6.019, 4.172, 6.395], [0.948, 5.666, 8.345], [7.774, 1.085, 10.001], [8.209, 2.59, 10.243], [9.992, 1.498, 7.494], [9.486, 8.095, 11.686], [1.41, 1.772, 5.596], [3.73, 3.32, 9.728], [2.364, 9.515, 6.122], [7.235, 5.285, 6.25], [1.93, 1.743, 12.346], [2.179, 3.417, 10.195], [0.564, 7.712, 9.684], [9.211, 3.859, 10.873], [6.969, 5.393, 11.942], [4.112, 3.984, 8.312], [5.928, 7.349, 8.26], [10.37, 1.303, 5.913], [6.754, 5.858, 10.375], [10.494, 3.197, 11.785], [1.483, 3.366, 7.605], [6.463, 0.867, 9.039], [4.952, 10.057, 10.71], [8.008, 4.164, 12.016], [4.562, 3.975, 10.925], [8.346, 4.826, 5.134], [1.797, 0.44, 16.103], [3.796, 5.654, 21.763], [10.795, 0.403, 21.76], [8.984, 1.719, 19.898], [7.295, 8.181, 21.573], [5.631, 4.292, 19.739], [10.389, 2.148, 14.238], [3.751, 8.483, 19.436], [5.564, 7.04, 19.911], [5.636, 1.764, 19.786], [1.955, 4.286, 19.428], [10.796, 4.18, 23.149], [3.753, 9.9, 17.913], [9.044, 2.886, 23.52], [9.054, 7.047, 20.002], [2.046, 1.517, 22.042], [4.002, 4.621, 17.878], [5.545, 8.139, 23.528], [3.796, 4.178, 23.145], [5.224, 1.113, 16.08], [5.548, 1.516, 22.043], [1.963, 9.62, 19.634], [2.077, 7.102, 19.727], [0.383, 9.601, 17.622], [3.794, 2.927, 21.559], [8.999, 0.472, 18.195], [7.549, 1.912, 17.75], [2.05, 5.326, 23.579], [3.796, 0.4, 21.757], [9.046, 6.772, 22.06], [2.045, 2.886, 23.513], [7.381, 4.566, 17.813], [1.282, 3.486, 13.852], [9.046, 10.583, 23.576], [10.797, 5.656, 21.767], [7.24, 8.503, 19.443], [10.795, 9.436, 23.155], [2.088, 0.601, 18.204], [9.417, 0.298, 16.045], [5.546, 2.885, 23.515], [10.788, 2.931, 21.562], [9.001, 5.733, 18.5], [5.546, 5.325, 23.578], [10.841, 8.324, 19.408], [10.787, 8.183, 21.574], [9.043, 8.14, 23.535], [5.515, 9.566, 19.649], [7.294, 2.929, 21.56], [9.077, 9.504, 19.56], [9.045, 1.519, 22.045], [7.32, 3.1, 19.435], [5.548, 6.768, 22.056], [7.297, 4.178, 23.148], [2.007, 1.816, 19.924], [7.205, 9.884, 17.795], [9.008, 4.285, 19.891], [5.412, 0.574, 18.1], [3.796, 9.434, 23.152], [7.298, 5.654, 21.765], [2.047, 10.581, 23.574], [10.78, 3.156, 19.468], [5.545, 10.581, 23.574], [2.043, 8.14, 23.527], [9.048, 5.327, 23.58], [5.671, 5.745, 18.322], [3.735, 3.301, 19.47], [7.296, 9.434, 23.154], [10.471, 7.031, 17.862], [2.046, 6.769, 22.057], [7.297, 0.401, 21.76], [3.794, 8.179, 21.571], [7.402, 7.091, 17.956], [4.784, 3.543, 15.834], [5.529, 5.907, 16.127], [2.576, 2.905, 15.161], [6.759, 8.532, 11.723], [10.726, 1.737, 17.998], [0.586, 9.15, 14.677], [3.696, 1.943, 18.012], [4.223, 7.314, 17.745], [6.979, 10.338, 15.248], [2.85, 4.756, 12.89], [10.037, 10.752, 12.959], [3.55, 0.902, 14.332], [9.407, 2.992, 16.109], [10.394, 4.398, 17.77], [1.895, 5.699, 17.474], [7.53, 7.017, 15.442], [1.514, 6.92, 13.767]]}, "run_times": ["melt and quench of 2 cells with the learned potential PET-MAD, 64 runs (161 atoms): 2,054 to 5,359 s each on 4 vCPUs (AMD EPYC, Intel Xeon).", "r²SCAN relaxation, 128 runs (161 atoms): 134 to 1,491 s each on 16 vCPUs (AMD EPYC, Intel Xeon).", "HSE06 single point, 4 runs (161 atoms): 350 to 534 s each on 16 vCPUs (AMD EPYC)."]}